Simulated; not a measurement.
{"formula": "Er2Ru2O7", "space_group": "Fd-3m", "property": "infrared spectrum", "method": {"name": "PBEsol+U (U = 3.5 eV on Ru), from the harmonic vibrations at Γ and the Born charges", "program": "our DFT code", "known_error": "In our tests of r²SCAN on 200 measured infrared and Raman lines of 41 crystals, half of the frequencies were within 1.6% and nine in ten within 7%, soft ones worst, but no intensity was compared with a measurement; none of those tests used our PAW files with 4f in the core or was on a magnet or was in PBEsol+U."}, "notes": ["By symmetry, the optical modes are A1g + Eg + 4T2g, seen in Raman spectra alone; 7T1u, seen in infrared spectra alone; and 3A2u + 3Eu + 2T1g + 4T2u, seen in neither.", "Only a few kinds of bond are examined in naming a mode's motion, so it may also stretch others.", "The magnetic order has less symmetry than the atoms, and the modes are averaged over its domains, so any splitting that it causes is left out.", "The lines are at their harmonic, transverse frequencies. Stability away from Γ wasn't calculated. Intensities are areas, averaged over directions and for a mole of the formula as it's written. A relative one has the largest as 100, and is null where symmetry forbids the line. Only the main shares of the kinetic energy are given.", "The remaining notes are on the crystal's structure and ground state.", "Er is calculated as trivalent, with its 4f electrons held in the core, so their moment and levels are left out. Its PAW file is pslibrary's, regenerated with an added f projector that was set by agreement with VASP.", "r²SCAN can choose the wrong magnetic order, or give one to a crystal that really has none."], "caution": "The crystal's structure or ground state is in some doubt; see the notes after the results.", "structure": {"origin_choice": 2, "cell": {"a": 10.08}, "sites": [["Er", "16c", 0, 0, 0], ["Ru", "16d", 0.5, 0.5, 0.5], ["O", "8a", 0.125, 0.125, 0.125], ["O", "48f", 0.4118, 0.125, 0.125]], "relaxed_in": "r²SCAN", "starting_structure": "a measured one from the Crystallography Open Database"}, "values": {"infrared_active_lines": 7, "strongest_line_cm-1": 586, "its_intensity_km_per_mol": 5108, "total_intensity_km_per_mol": 11119, "highest_polar_longitudinal_frequency_cm-1": 699, "lines": [{"frequency_cm-1": 64, "symmetry": "T2u", "relative_intensity": null, "raman_active": false, "kinetic_energy": "Er 99%"}, {"frequency_cm-1": 93, "symmetry": "Eu", "relative_intensity": null, "raman_active": false, "kinetic_energy": "Er 89%"}, {"frequency_cm-1": 115, "symmetry": "T1u", "relative_intensity": 12, "raman_active": false, "kinetic_energy": "Er 46%, Ru 41%"}, {"frequency_cm-1": 138, "symmetry": "T1u", "relative_intensity": 0, "raman_active": false, "kinetic_energy": "Er 91%"}, {"frequency_cm-1": 192, "symmetry": "T2u", "relative_intensity": null, "raman_active": false, "kinetic_energy": "Ru 88%"}, {"frequency_cm-1": 228, "symmetry": "Eu", "relative_intensity": null, "raman_active": false, "kinetic_energy": "Ru 60%, O 29%"}, {"frequency_cm-1": 237, "symmetry": "A2u", "relative_intensity": null, "raman_active": false, "kinetic_energy": "Er 85%"}, {"frequency_cm-1": 249, "symmetry": "T1u", "relative_intensity": 4, "raman_active": false, "kinetic_energy": "Ru 59%, O 38%"}, {"frequency_cm-1": 258, "symmetry": "T1g", "relative_intensity": null, "raman_active": false, "kinetic_energy": "O 100%"}, {"frequency_cm-1": 306, "symmetry": "A2u", "relative_intensity": null, "raman_active": false, "kinetic_energy": "Ru 81%"}, {"frequency_cm-1": 309, "symmetry": "T1u", "relative_intensity": 10, "raman_active": false, "kinetic_energy": "O 72%, Ru 27%"}, {"frequency_cm-1": 334, "symmetry": "T2u", "relative_intensity": null, "raman_active": false, "kinetic_energy": "O 93%"}, {"frequency_cm-1": 344, "symmetry": "T2g", "relative_intensity": null, "raman_active": true, "kinetic_energy": "O 100%"}, {"frequency_cm-1": 385, "symmetry": "Eg", "relative_intensity": null, "raman_active": true, "kinetic_energy": "O 100%"}, {"frequency_cm-1": 405, "symmetry": "T1u", "relative_intensity": 67, "raman_active": false, "kinetic_energy": "O 84%"}, {"frequency_cm-1": 419, "symmetry": "T2g", "relative_intensity": null, "raman_active": true, "kinetic_energy": "O 100%"}, {"frequency_cm-1": 448, "symmetry": "A2u", "relative_intensity": null, "raman_active": false, "kinetic_energy": "O 89%"}, {"frequency_cm-1": 497, "symmetry": "T1u", "relative_intensity": 25, "raman_active": false, "kinetic_energy": "O 82%, Ru 17%"}, {"frequency_cm-1": 498, "symmetry": "Eu", "relative_intensity": null, "raman_active": false, "kinetic_energy": "O 69%, Ru 30%", "motion": "stretches Ru–O"}, {"frequency_cm-1": 509, "symmetry": "A1g", "relative_intensity": null, "raman_active": true, "kinetic_energy": "O 100%"}, {"frequency_cm-1": 566, "symmetry": "T2g", "relative_intensity": null, "raman_active": true, "kinetic_energy": "O 100%"}, {"frequency_cm-1": 586, "symmetry": "T1u", "relative_intensity": 100, "raman_active": false, "kinetic_energy": "O 90%", "motion": "stretches Ru–O"}, {"frequency_cm-1": 589, "symmetry": "T1g", "relative_intensity": null, "raman_active": false, "kinetic_energy": "O 100%", "motion": "stretches Ru–O"}, {"frequency_cm-1": 647, "symmetry": "T2u", "relative_intensity": null, "raman_active": false, "kinetic_energy": "O 95%", "motion": "stretches Ru–O"}, {"frequency_cm-1": 725, "symmetry": "T2g", "relative_intensity": null, "raman_active": true, "kinetic_energy": "O 100%", "motion": "stretches Ru–O"}]}, "ground_state": {"method": "r²SCAN", "program": "our DFT code", "energy_above_hull_meV_per_atom": 0, "magnetic_order_without_4f_moments": "antiferromagnetic", "kind_of_order_is_decided_in_this_method": false}, "notes_on_the_results": {"notes": ["In r²SCAN the gap is under 0.3 eV, so the crystal was relaxed again in PBEsol+U, with a U of 3.5 eV on Ru. These results are for that crystal, and the structure that is given is the one from which it began. The new cell is 0.9% smaller, and its gap on the k-mesh is 1.27 eV.", "The Born charges, as means over directions and each element's atoms, are 3.95 for Er, 4.76 for Ru and −2.49 for O. A line's dipole needn't follow from the mean Born charges, since their principal values run from 3.34 to 5.47 for Ru and from −3.99 to −1.59 for O. A flat surface's strongest phonon polariton, at which the permittivity is −1, lies at 683 cm⁻¹.", "The remaining notes are on the crystal's structure and ground state.", "The magnetic order is undecided, since the states that were compared may fill their orbitals differently.", "In its magnetic order, a distortion shifts atoms by up to 0.02 Å, which is averaged out in the structure that is given.", "Without a U, the gap in r²SCAN of a compound with moments on an open d shell can be several times too narrow.", "The ground state leaves out spin–orbit coupling, which is strong on Ru, and can change or remove the moments, and with them the order and any gap."]}, "run_times": {"this_property": ["Our DFT code, PBEsol+U single point, 2 runs (44 atoms, 36 k-points, spin-polarised): 74 to 77 s each on 4 vCPUs (AMD EPYC).", "Our DFT code, PBEsol+U single point (44 atoms, 72 k-points, spin-polarised): 42 s on 16 vCPUs (AMD EPYC).", "Our DFT code, PBEsol+U search for the lowest filling of the orbitals (44 atoms, 4 k-points, spin-polarised, light settings): 2.6 min on 4 vCPUs (AMD EPYC).", "Our DFT code, PBEsol+U relaxation (44 atoms, 36 k-points, spin-polarised, 6 steps): 2.3 min on 16 vCPUs (AMD EPYC).", "Our DFT code, PBEsol+U single point with band energies, 2 runs (44 atoms, 72 k-points, spin-polarised): 46 s (bands at 6 k-points) and 1.8 min (bands at 29 k-points) on 16 vCPUs (AMD EPYC).", "Our DFT code, PBEsol+U DFPT Γ-point phonons, permittivity and Born charges with their ground state (44 atoms, 75 k-points, 144-point k-mesh for the field's response in a reduced basis, spin-polarised): 94 min on 32 vCPUs (Intel Xeon).", "Together these used 52 vCPU-hours."]}}